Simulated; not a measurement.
{"formula": "CsIO3", "space_group": "R3m", "property": "band gap under pressure", "method": {"name": "r²SCAN, from cells of slightly less and more volume with the shape and atoms relaxed, at 0 K", "program": "dft", "known_error": "In our tests of r²SCAN on nine mostly stiff crystals without moments, the gap's dE/d ln V was on average 1.0 eV from the measured one and its dE/dP 7 meV per GPa, though a soft crystal's error per GPa can be many times that."}, "notes": ["The slopes leave out spin–orbit coupling, which can change them.", "The remaining notes are on the crystal's structure and ground state.", "The gap in r²SCAN is typically 20 to 30% too narrow, by our tests.", "With spin–orbit coupling a gap in r²SCAN is usually too narrow, so it needn't be nearer the real one than the gap without."], "values": {"gap_slope_with_pressure_meV_per_GPa": -146, "gap_slope_with_log_volume_eV": 3.33, "least_direct_gap_slope_with_log_volume_eV": 3.33, "hydrostatic_bulk_modulus_GPa": 22.8}, "structure": {"cell": {"a": 6.632, "c": 8.122}, "sites": [["Cs", "3a", 0, 0, 0], ["I", "3a", 0, 0, 0.4823], ["O", "9b", 0.1399, 0.8601, 0.3787]], "relaxed_in": "r²SCAN", "starting_structure": "a calculated one from the Open Quantum Materials Database"}, "ground_state": {"method": "r²SCAN", "program": "dft", "energy_above_hull_meV_per_atom": 0, "band_gap_eV": 3.51, "band_gap_with_spin_orbit_eV": 3.31, "magnetic_order": "none"}, "notes_on_the_results": {"notes": ["With 2% less and more volume (steps of 0.02 in ln V), and the shape and atoms relaxed, the pressure changes by +0.48 and −0.43 GPa, which is a bulk modulus of 22.8 GPa. Each 1% of volume changes a by 0.29% and c by 0.43%.", "The r²SCAN gap changes by −67 meV when squeezed and by +66 meV when stretched, so dE/d ln V is 3.33 eV and dE/dP is −146.0 meV per GPa.", "The gap stays direct, so the least direct gap has nearly the same slope."]}, "run_times": {"this_property": ["r²SCAN relaxation in a fixed cell, 5 runs (5 atoms, 500 k-points): from 11 s (1 step) to 28 s (4 steps) on 4 vCPUs (AMD EPYC), summing to 1.7 min.", "r²SCAN single point with band energies, 3 runs (5 atoms, 108 k-points, bands at 43 k-points): 7 to 9 s each on 4 vCPUs (AMD EPYC), summing to 23 s.", "Together these used 8.4 vCPU-minutes."]}}